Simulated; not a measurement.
{"step": "Ni(PF3)2* → Ni(PF3)* + PF3*", "face": "NiSi(111)", "about": "Part of a network of reactions for the thermal atomic layer deposition of NiSi on itself. The slab was cut from the crystal at rev-vdW-DF2's lattice (a = 5.156, b = 3.364, c = 5.600 Å), and is 8.2 Å thick, with its lowest 57% of atoms held and Ni and Si outermost. In rev-vdW-DF2 it had the lowest surface energy, by only 1 to 3%, of 39 endings of 9 low-index faces that aren't polar, each in its smallest cell, at chemical potentials midway between those of the film's equilibria with its two neighbouring solids. In rev-vdW-DF2's tests of this slab with Cl, CO and an adatom, a finer k-mesh than the energies' moved an energy of adsorption by up to 0.01 eV (0.8%), a wider cell (where the site was the same) by 0.009 eV (0.7%), and more held layers by 0.03 eV (2.3%), where the percentages are of those energies' mean size.", "method": "Plane-wave PAW DFT in our DFT code. rev-vdW-DF2 made the structures and vibrations, from starts that learned potentials proposed, and r²SCAN+rVV10, optB88-vdW and RPBE are single points on those structures. optB88-vdW is close kin to rev-vdW-DF2, so their agreement shows little, and RPBE has no dispersion, so it binds large fragments too weakly. A star marks what is adsorbed. Each fragment is alone in its cell on a clean face, where a film that grows is crowded and rough. Energies are electronic, with no zero-point energy unless they say so. The slab is Ni42Si48, with its lowest 51 atoms held, in a cell of 1.16 nm² by 25 Å, with a dipole correction. Its k-mesh is 2×2 shifted for structures and 3×3 shifted for energies, which are extrapolated from a Gaussian smearing of 0.2 eV. Each energy had a search for lower electronic states. rev-vdW-DF2's also tested for a magnet, and the other methods have spin only where it found one. Wavenumbers are with the slab held still, so by the reduced mass the stretch of a bond to one of its atoms is too low, by up to about half where that atom is much the lighter. Reactants and products are each at their lowest found, and apart, from runs that aren't among those timed here. Atoms count as bonded within 1.22 times the sum of their covalent radii plus 0.1 Å, and hollows of different stacking aren't told apart.", "search": "The learned potential PET-MAD began 18 scans and 40 guesses with the bonds half made, and refined the lowest, which it also tried at 24 other places. Another learned potential climbed from 32 copies of the lowest tops. DFT tried 3 of the lowest paths, and a lower one may exist. Moves between sites and conformers are taken to be faster than the step. One calculator jumped between all these structures, which is the likely cause of any warning on its trajectory's energy.", "known_errors": ["Against 15 barriers of small molecules on Ru, Rh, Ir and NiAl, derived from measurements (three are those of functionals that match molecular beams, one of them RPBE), the mean absolute error was 0.41 eV (46% of the mean size) in rev-vdW-DF2, 0.50 (55%) in r²SCAN+rVV10, 0.35 (39%) in optB88-vdW and 0.16 (18%) in RPBE. On average rev-vdW-DF2 put the 7 from the gas 0.56 eV (77%) too low, the 5 splittings on the surface 0.29 eV (31%) too low and the 3 recombinations 0.28 eV (22%) too high. In rev-vdW-DF2, 29 differences between them of over 0.2 eV (0.87 on average) were 58% off, and 86% had the right sign. So rev-vdW-DF2 missed our pass mark (0.2 eV and 25%, with differences under 50% off and 85% right in sign). RPBE met it. Trends between faces are barely tested. No measured case had a halogen, a precursor or a large ligand, or was on Mo or a silicide.", "In all 26 whole reactions that were checked against tabulated enthalpies (of metal halides, carbonyls and RuO₄), all four methods put the way from the gaseous precursor to the film too far uphill, by a mean 1.6 to 1.9 eV a molecule (47% to 57% of the mean size). Their spread doesn't show this error, and how it's shared among the steps is unknown.", "A random 162 steps were searched again on PET-MAD alone, about three times as hard and from another seed. In rev-vdW-DF2 its top was over 0.1 eV lower (about 14% of a typical barrier) in 24, and that much higher in 11. Only 10 of the lower ones were converged saddles that lead to the products, and those were at most 0.5 eV lower.", "As a test of the program alone, VASP made r²SCAN+rVV10 single points on the same structures for 1099 steps of smaller fragments without spin. Its barriers differed from our DFT code's by a mean 0.004 eV (0.6% of their mean size), and by at most 0.03."], "outcome": "The top is a saddle that was converged on DFT's forces, with a negative curvature along its mode. DFT relaxations from its two sides gave the structures before and after it. Those could stop at 0.05 eV/Å, so either may be a shelf and no true minimum.", "top_above_the_reactants_eV": {"rev-vdW-DF2": 0.39, "r²SCAN+rVV10": 0.61, "optB88-vdW": 0.38, "RPBE": 0.44, "range": "0.23 eV, 51% of their mean size (0.23 eV without RPBE)"}, "reaction_energy_eV": {"rev-vdW-DF2": -0.47, "r²SCAN+rVV10": -0.45, "optB88-vdW": -0.41, "RPBE": -0.53, "range": "0.12 eV, 26% of their mean size (0.06 eV without RPBE)", "signs": "agree"}, "rates": {"about": "By transition-state theory, at kT/h over the highest in free energy of the top and the two sides, with no tunnelling, diffusion or count of equivalent paths. Where two fragments meet, a constant is per site, and is to be multiplied by both coverages. The adsorbate's atoms vibrate harmonically on a rigid slab, with imaginary modes and those under 50 cm⁻¹ raised to that, which understates the entropy of what is loosely bound.", "°C": [200, 300, 400], "forward": {"rev-vdW-DF2_zero_point_change_to_the_top_eV": -0.03, "rev-vdW-DF2_prefactor_over_the_top_at_300_°C_per_s": "4.9e+12", "log10_rate_constant_per_s": {"rev-vdW-DF2": [8.8, 9.5, 10.0], "r²SCAN+rVV10": [6.5, 7.6, 8.4], "optB88-vdW": [9.0, 9.7, 10.2], "RPBE": [8.3, 9.1, 9.6], "range": [2.5, 2.1, 1.8], "range_without_RPBE": [2.5, 2.1, 1.8]}}, "backward": {"rev-vdW-DF2_zero_point_change_to_the_top_eV": -0.03, "rev-vdW-DF2_prefactor_over_the_top_at_300_°C_per_s": "3.7e+12", "log10_rate_constant_per_s": {"rev-vdW-DF2": [3.7, 5.2, 6.4], "r²SCAN+rVV10": [1.5, 3.5, 4.9], "optB88-vdW": [4.5, 5.9, 6.9], "RPBE": [2.4, 4.2, 5.5], "range": [3.0, 2.4, 2.0], "range_without_RPBE": [3.0, 2.4, 2.0]}}}, "in_rev-vdW-DF2": {"apart": {"Ni(PF3)2*": "Ni to 1 Ni and 3 Si", "Ni(PF3)*": "Ni to 3 Ni and 3 Si", "PF3*": "P to 1 Ni"}, "along_the_path": {"before": {"eV_against_the_top_on_the_structures_mesh": -0.17, "parting_Ni1–P7_Å": 2.17, "bonded": "Ni to 2 Ni and 3 Si"}, "top": {"eV_against_the_top_on_the_structures_mesh": 0.0, "parting_Ni1–P7_Å": 2.54, "bonded": "Ni to 2 Ni and 3 Si"}, "after": {"eV_against_the_top_on_the_structures_mesh": -0.26, "parting_Ni1–P7_Å": 4.69, "bonded": "Ni to 3 Ni and 3 Si"}}, "at_the_top": {"bonds_to_the_slab_Å": {"Ni1–Si(s)": [2.34, 2.35, 2.38], "Ni1–Ni(s)": [2.63, 2.78]}, "own_bonds_Å": {"Ni1–P3": 2.11, "F2–P3": 1.57, "P3–F4": 1.57, "P3–F5": 1.58, "Ni1–P7": 2.54, "F6–P7": 1.59, "P7–F8": 1.6, "P7–F9": 1.61}, "bader_charge_e": -0.3, "bader_charges_e": {"Ni1": -0.16, "F2": -0.79, "P3": 2.39, "F4": -0.79, "F5": -0.81, "F6": -0.79, "P7": 2.23, "F8": -0.8, "F9": -0.79}, "work_function_eV": {"clean": 4.92, "with_it": 5.25}, "d_band_centre_of_the_bonded_atoms_when_clean_eV": -2.1, "largest_move_of_a_slab_atom_Å": 0.09, "wavenumbers_cm-1": "50i 34 35 50 70 76 84 115 120 123 151 156 202 214 286 305 345 355 359 453 490 721 744 797 810 840 848", "structure_Å": "Ni1 0.00 0.00 0.80; F2 -1.51 -1.11 3.32; P3 -0.14 -1.17 2.55; F4 0.83 -0.86 3.74; F5 0.05 -2.74 2.57; F6 1.95 1.71 3.08; P7 0.63 1.99 2.24; F8 0.50 3.57 2.51; F9 -0.42 1.64 3.40; Ni(s) 1.19 0.85 -1.39; Si(s) -0.83 1.73 -0.61; Si(s) -1.15 -1.74 -0.28; Ni(s) -2.59 0.13 -0.20; Si(s) 2.07 -0.80 0.06"}}, "run_times": ["a search for a fragment's poses with the learned potential PET-MAD (99 atoms): 1,383 s on 16 vCPUs (AMD EPYC).", "a search for a step's saddles with the learned potential PET-MAD (99 atoms): 2,276 s on 16 vCPUs (AMD EPYC).", "rev-vdW-DF2 search for a saddle and its ends in our DFT code, with the learned potential PET-MAD choosing the steps, 2 runs (99 atoms): 544 to 1,822 s each on 16 vCPUs (AMD EPYC).", "rev-vdW-DF2 relaxation of a slab in our DFT code (90 atoms): 40 s on 16 vCPUs (AMD EPYC).", "rev-vdW-DF2 single point on a slab in our DFT code, with a search for lower electronic states, 3 runs (90 to 99 atoms): 27 to 387 s each on 16 vCPUs (AMD EPYC).", "r²SCAN+rVV10 single point on a slab in our DFT code, with a search for lower electronic states, 2 runs (90 to 99 atoms): 126 to 204 s each on 16 vCPUs (AMD EPYC).", "optB88-vdW single point on a slab in our DFT code, with a search for lower electronic states, 2 runs (90 to 99 atoms): 44 to 76 s each on 16 vCPUs (AMD EPYC).", "RPBE single point on a slab in our DFT code, with a search for lower electronic states, 2 runs (90 to 99 atoms): 29 to 72 s each on 16 vCPUs (AMD EPYC).", "searches for saddles and their ends with a learned potential, and not DFT (99 atoms): 38 s on one shared H100.", "rev-vdW-DF2 force constants of an adsorbate by finite differences in our DFT code, 2 runs (99 atoms): 430 to 862 s each on 16 vCPUs (AMD EPYC)."]}